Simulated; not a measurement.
{"formula": "Li5TlO4", "space_group": "P4_2/nmc", "property": "point defect", "of": {"defect": "O vacancy", "site": ["O", "8g", 0.25, 0.6359, 0.0238]}, "method": {"name": "HSE06 supercell at one k-point, with the atoms held where r²SCAN left them after a search in PBEsol, and corrected for its size", "program": "VASP 6.6.1, with our DFT code for the band gap and the permittivities, and pydefect 0.10.1 for the correction", "known_error": "Seven anion vacancies' levels were 0.5 eV from measured ones on average."}, "notes": ["VASP then ran HSE06 on three of the defect's structures and on the perfect cell, with the atoms held. Those are the states that were stable in r²SCAN or might become so, and the hybrid hasn't tested any other charge. The valence-band top is the perfect cell's highest level, moved by r²SCAN's step from its k-point to the true top, and the gap of 3.3 eV is HSE06's by our DFT code. These values leave out spin–orbit coupling, which hardly changes the ground state's gap.", "In such a compound of Tl, HSE06's gap may be too wide as well as too narrow, and the levels' depths err with it.", "The remaining notes are on the crystal's structure and ground state.", "The gap in r²SCAN is typically 20 to 30% too narrow, by our tests."], "caution": "Some of these results are doubtful; see the notes after them.", "structure": {"origin_choice": 2, "cell": {"a": 13.197, "c": 4.707}, "sites": [["Li", "2a", 0.75, 0.25, 0.75], ["Li", "2b", 0.75, 0.25, 0.25], ["Li", "4d", 0.25, 0.25, 0.1543], ["Li", "8f", -0.0113, 0.0113, 0.25], ["Li", "8f", 0.1204, 0.8796, 0.25], ["Li", "16h", 0.11, 0.1413, 0.6849], ["Tl", "8g", 0.25, 0.5231, 0.7113], ["O", "8g", 0.25, 0.1338, 0.9117], ["O", "8g", 0.25, 0.6359, 0.0238], ["O", "16h", 0.0101, 0.1143, 0.9699]], "relaxed_in": "r²SCAN", "starting_structure": "a measured one from the Crystallography Open Database"}, "values": {"host_band_gap_eV": 3.3, "stable_charges": [2, 1, 0], "further_charges_may_be_stable": true, "transition_levels": [{"charges": "+2/+1", "above_valence_band_eV": 1.35, "below_conduction_band_eV": 1.95}, {"charges": "+1/0", "above_valence_band_eV": 1.61, "below_conduction_band_eV": 1.69}]}, "ground_state": {"method": "r²SCAN", "program": "our DFT code", "energy_above_hull_meV_per_atom": 0, "magnetic_order": "none"}, "notes_on_the_results": {"notes": ["Charges from +2 to 0 were calculated, in a supercell of 160 atoms whose images lie 9.4 Å apart. There, at one mean-value k-point, away from Γ, VASP relaxed eight defect structures with PBEsol, and then, with r²SCAN, the best at each charge that the defect held. A relaxation stops, often at its first step in the second functional, once it is predicted to gain under 4 meV more in the first or 8 meV in the second, and that gain is counted. One that runs out of steps may have up to 50 meV left. The size correction (after Kumagai and Oba) uses a static permittivity of 9.1 to 12.4 by axis. Of three sites it is on the one that is lowest at a charge of +2, by 0.49 and 0.62 eV in PBEsol. Its other charges were started only there, and on another site its levels may differ.", "As the Fermi level rises through the gap, the defect's charge goes from +2 to +1, then 0. (+2/+1) lies 1.35 eV above the valence-band top and 1.95 eV below the conduction-band bottom. (+1/0) lies 1.61 eV above the valence-band top and 1.69 eV below the conduction-band bottom. No negative state was found to be stable in the gap.", "Counting from the valence-band top, the study from r²SCAN's energies, in the same gap, has (+2/+1) at 1.26 eV; (+1/0) at 1.65 eV.", "At a charge of +2, its 4 nearest Li (at first 1.84 to 2.02 Å away) move by 0.2 to 0.4 Å outwards, and its nearest Tl (at first 2.09 Å away) moves about 0.55 Å outwards. At a charge of +1, with one unpaired electron and 83% of the atoms' spin on one Tl and three O, its 4 nearest Li (at first 1.84 to 2.02 Å away) move by 0.1 to 0.4 Å outwards, and its nearest Tl (at first 2.09 Å away) moves about 0.1 Å inwards. At a charge of 0, its 4 nearest Li (at first 1.84 to 2.02 Å away) move by up to 0.3 Å outwards, and its nearest Tl (at first 2.09 Å away) moves about 0.4 Å inwards.", "No run was made at a negative charge, since the search stops where PBEsol shows no level of the defect's own for more electrons, so such a state isn't ruled out."]}, "run_times": {"this_property": ["Our DFT code, HSE06 single point with band energies (80 atoms, 12 k-points, bands at 2 k-points): 6.7 min on 32 vCPUs (Intel Xeon).", "Our DFT code, r²SCAN single point with band energies (80 atoms, 32 k-points, bands at 4 k-points): 31 s on 16 vCPUs (Intel Xeon).", "Our DFT code, r²SCAN DFPT Γ-point phonons, permittivity and Born charges with their ground state (80 atoms, 16 k-points, further k-points of its own for the field's response): 6.9 min on 16 vCPUs (Intel Xeon).", "pydefect, finite-size charge corrections, 10 runs: 2 to 4 s each on 4 vCPUs (AMD EPYC), summing to 28 s.", "Its runs, timed or not, include those on the perfect crystal, and the semilocal search for the defect's structures."]}}